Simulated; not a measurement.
{"formula": "CdSnGeO5", "space_group": "C2/c", "property": "orbital make-up of the electronic states", "method": {"name": "r²SCAN, with Löwdin's projections of the states", "program": "our DFT code", "known_error": "In our tests on 61 crystals, our DFT code and VASP agreed within 0.05 eV on a centre and 1 point on a share nine times in ten, but another choice of orbitals often changes a share by 10 to 60% of itself, and typically moves a centre by 0.1 eV, or by 0.3 for an early metal's d and 0.7 for a metal's p."}, "notes": ["Our DFT code projects the states on free atoms' orbitals, made orthogonal by Löwdin's method, and our own script averages over energy, so counts and shares are approximate.", "A shell's centre is the mean energy of the middle 80% of its filled states, over all its element's atoms, and its marks are the means around their 10% and 90% points. Its count includes its share of the bonds, so a formally empty shell has one too.", "What a shell has below the lowest energy that is counted, as in the 2s bands of N, O and F, is left out, so its count can be short.", "In our tests against measurement (in arXiv:1505.05245 and arXiv:2007.11150), r²SCAN put the d states of Zn and Cd 1.6 to 3.2 eV too high.", "Energies are from the valence-band top, and states are counted down to −12 eV, or −17 for Cd 4d, Sn 5s and Ge 4s. A shell may have gaps between its marks, so its centre is a mean and needn't be a level. Weight in a distant band can pull a mark far out, and the centre too.", "The shares of the highest filled and the lowest empty state are means over any states that are degenerate with them. Those within 0.3 eV can differ, since a flatter band nearby can outweigh that state.", "These states are calculated without spin–orbit coupling, which would split Sn 5p.", "The remaining notes are on the crystal's structure and ground state.", "The gap of an oxide of Zn, Cd, In or tetravalent Sn in r²SCAN is often half the real one."], "caution": "Some of these results are doubtful; see the notes after them.", "structure": {"cell": {"a": 6.799, "b": 8.938, "c": 7.343, "beta": 114}, "sites": [["Cd", "4e", 0, 0.3319, 0.25], ["Sn", "4a", 0, 0, 0], ["Ge", "4e", 0, 0.6781, 0.25], ["O", "4e", 0, 0.0883, 0.25], ["O", "8f", 0.1142, 0.2096, 0.6226], ["O", "8f", 0.1783, 0.4483, 0.9204]], "relaxed_in": "r²SCAN", "starting_structure": "a calculated one from the Alexandria database"}, "values": {"filled_shells": {"Cd 4d": {"electrons_per_atom": 10.0, "centre_eV": -6.17, "lower_mark_eV": -6.5, "upper_mark_eV": -4.9}, "Sn 5s": {"electrons_per_atom": 0.6, "centre_eV": -6.48, "lower_mark_eV": -8.5, "upper_mark_eV": -4.0}, "Sn 5p": {"electrons_per_atom": 0.9, "centre_eV": -3.82, "lower_mark_eV": -6.4, "upper_mark_eV": -1.6}, "Ge 4s": {"electrons_per_atom": 0.5, "centre_eV": -6.98, "lower_mark_eV": -8.0, "upper_mark_eV": -4.8}, "Ge 4p": {"electrons_per_atom": 1.0, "centre_eV": -3.84, "lower_mark_eV": -5.8, "upper_mark_eV": -2.0}, "O 2p": {"electrons_per_atom": 5.1, "centre_eV": -2.19, "lower_mark_eV": -5.6, "upper_mark_eV": -0.4}}, "shares_within_0.3_eV_of_the_valence_band_top_percent": {"O 2p": 95, "Cd 4d": 2, "the rest": 2}, "shares_within_0.3_eV_of_the_conduction_band_bottom_percent": {"Sn 5s": 17, "Ge 4s": 11, "O 2p": 8, "Sn 5p": 1, "the rest": 62}, "shares_of_the_highest_filled_state_percent": {"O 2p": 97, "Cd 4d": 1, "the rest": 2}, "shares_of_the_lowest_empty_state_percent": {"Sn 5s": 18, "Ge 4s": 12, "O 2p": 4, "the rest": 66}}, "ground_state": {"method": "r²SCAN", "program": "our DFT code", "energy_above_hull_meV_per_atom": 4, "magnetic_order": "none"}, "notes_on_the_results": {"notes": ["The rest of the states lies in shells that aren't named, such as most elements' outer s, or in no orbital, as between the atoms. At the conduction-band bottom it is so large that the named shells are a poor description. Most metals' empty p shells aren't projected on, so their neighbours' counts and shares take in part of that weight."]}, "run_times": {"this_property": ["Our DFT code, r²SCAN single point with density of states (16 atoms, 100 k-points, 1,089-point k-mesh for the density of states): 43 s on 16 vCPUs (Intel Xeon)."]}}